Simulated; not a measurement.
{"formula": "ScTaNb2C4", "space_group": "P2/m", "property": "plasma frequency and Fermi velocity", "method": {"name": "r²SCAN", "program": "The DFT code and BoltzTraP2 26.3.1", "known_error": "In our tests on 28 metals, its plasma frequencies missed the measured ones by 13% in the median and were mostly too high, most of all in the magnets Fe and FeSn, at 1.7 and 2.6 times the measured."}, "notes": ["BoltzTraP2 interpolated the bands from 1640 irreducible k-points. The sums over the Fermi surface are at 300 K, without spin–orbit coupling. The plasma frequency is Drude's, unscreened. All electrons are taken to have one mean free path λ, which isn't calculated. Correlations that make electrons heavier are left out."], "structure": {"cell": {"a": 5.512, "b": 3.179, "c": 5.512, "beta": 109.26}, "sites": [["Sc", "1a", 0, 0, 0], ["Ta", "1e", 0.5, 0.5, 0], ["Nb", "1f", 0, 0.5, 0.5], ["Nb", "1g", 0.5, 0, 0.5], ["C", "2m", 0.2549, 0, 0.7498], ["C", "2n", 0.2586, 0.5, 0.2562]], "relaxed_in": "r²SCAN", "starting_structure": "a calculated one from the Alexandria database"}, "values": {"plasma_frequency_eV": 5.24, "rms_fermi_velocity_1e5_m_per_s": 6.47, "resistivity_times_mean_free_path_1e-16_ohm_m2": 12.1, "lowest_plasma_frequency_eV": 5.03, "highest_plasma_frequency_eV": 5.42, "resistivity_times_mean_free_path_along_best_axis_1e-16_ohm_m2": 11.3, "resistivity_times_mean_free_path_along_worst_axis_1e-16_ohm_m2": 13.4}, "ground_state": {"method": "r²SCAN", "program": "dft", "energy_above_hull_meV_per_atom": 5, "magnetic_order": "none"}, "notes_on_the_results": {"notes": ["The plasma frequency is 5.42 eV along a, 5.27 normal to the ab plane and 5.03 along b, with a root mean square of 5.24. On their own k-mesh, these sums have 0.29 states per eV and atom at the Fermi level.", "The resistivity times λ is 11.3 × 10⁻¹⁶ Ω m² at 16° from a, 11.8 at 16° from the normal to the ab plane and 13.4 along b, with a harmonic mean of 12.1."]}, "run_times": {"this_property": ["r²SCAN single point with band energies, 5 runs (8 atoms, 432 k-points): from 8 s (bands at 225 k-points) to 19 s (bands at 1,640 k-points) on 16 vCPUs, summing to 56 s.", "BoltzTraP2, band interpolation and Boltzmann transport, 3 runs (8 atoms, 6 bands): from 6 s (225 irreducible k-points) to 16 s (1,640 irreducible k-points) on 4 vCPUs, summing to 29 s.", "Together these used 17 vCPU-minutes."]}}